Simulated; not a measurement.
{"formula": "LuCuSb2", "space_group": "P4/nmm", "property": "optical response and colour of a metal", "method": {"name": "r²SCAN", "program": "dft", "known_error": "In our tests on 21 metals, its reflectance near 633 nm missed the measured one by 4 percentage points in the median, but by 19 to 28 in copper, TiN and AuAl₂, and in an earlier test by 38 in VN."}, "notes": ["The spectrum is that of independent particles, without local fields or spin–orbit coupling. The free electrons' damping isn't calculated, but taken as 0.1 eV. The transitions between bands are smeared by 0.1 eV, and their lifetimes, which would smooth peaks and dips, are left out.", "A reflectance is a flat surface's at normal incidence, and the colour is that of its mirror reflection in daylight. They and ε are means over polarisations. The film is free-standing and has that mean ε, and the sunlight is AM1.5G. The sphere is far smaller than the wavelength, and a value for a range is a mean over photon energy. The dip is the lowest clear local minimum from 390 to 750 nm, and its place is only rough.", "r²SCAN puts the filled d bands of Cu too high, so any transitions from them begin too low, in a true metal by some tenths of an eV.", "The lowest plasmon is taken as the first energy at which ε₁ rises through zero with an ε₂ under 2, or under 5 if that zero is sharp. The strongest peak of energy loss can lie far higher. Over 8 eV ε₁ often grazes zero, so the plasmon can be many eV wide, and another zero could have counted. Its energy hasn't been tested against measurement."], "structure": {"origin_choice": 2, "cell": {"a": 4.222, "c": 9.873}, "sites": [["Lu", "2c", 0.25, 0.25, 0.2533], ["Cu", "2a", 0.75, 0.25, 0], ["Sb", "2b", 0.75, 0.25, 0.5], ["Sb", "2c", 0.25, 0.25, 0.8372]], "relaxed_in": "r²SCAN", "starting_structure": "a calculated one from the Materials Project"}, "values": {"unscreened_plasma_energy_of_free_electrons_eV": 5.17, "least_unscreened_plasma_energy_over_polarisations_eV": 2.64, "polarisation_of_plasmon_and_onset": "across c", "lowest_plasmon_eV": 15.61, "interband_onset_eV": null, "reflectance_percent": {"450 nm": 49, "550 nm": 47, "633 nm": 49, "650 nm": 49}, "permittivity_at_633_nm": {"ε1": 5.8, "ε2": 16}, "dip_in_reflectance": {"wavelength_nm": 520, "reflectance_percent": 47}, "interband_ε2": {"0.5 eV": 23, "0.75 eV": 20, "1 eV": 16, "1.25 eV": 15, "1.5 eV": 16, "2 eV": 16, "3 eV": 21, "5 eV": 8.8}, "colour_CIELAB": {"L*": 75, "a*": 3, "b*": -2, "C*": 3}, "sunlight_absorbed_by_an_opaque_piece_percent": 45, "daylight_through_a_10_nm_film_percent": 26, "width_of_hyperbolic_range_eV": 0.0, "absorption_of_a_small_sphere_in_water_um2_per_um3": {"400 to 700 nm": 12, "700 to 1350 nm": 6.1}, "mean_interband_ε2_from_800_to_2500_nm": 17}, "ground_state": {"method": "r²SCAN", "program": "dft", "energy_above_hull_meV_per_atom": 37, "magnetic_order": "none"}, "notes_on_the_results": {"notes": ["The free electrons' plasma energy is 5.17 eV (6.1 across c and 2.6 along c). The plasmon is given for light polarised across c, where the crystal conducts best. That polarisation's ε₁ first rises through zero at 1.89 eV, but with an ε₂ of 16 that is too damped to count as a plasmon. The lowest zero that is sharp, or has little loss, is the plasmon at 15.61 eV.", "Up to 8 eV, the mean ε₂ of the transitions between bands has a local peak of 21 at 2.9 eV. For light polarised across c, the ε₂ of the transitions between bands is already over 1 at 0.3 eV, the lowest energy that is looked at, so no onset is given. A clear window, in which it stays under 1 just above the plasmon, is looked for only where the plasmon lies under 5 eV.", "At 633 nm, depending on the polarisation, it reflects 50% across c and 47% along c, a contrast of 3 points.", "The absorption of a small sphere of it in water has no strong, clear peak between 0.5 and 5 eV, but rises to 60 μm² per μm³ by 5 eV. The sphere's plasmon needs ε₁ near −3.5 and a small ε₂.", "From 0.59 eV to 1.89 eV, ε₁ is negative for one polarisation and positive for another, and that is the widest of several such stretches. But to count as hyperbolic it has to be larger in size than ε₂ in both, and no such range is 0.05 eV wide. Within that stretch it comes nearest at 0.96 eV, where ε is −29 + 22i across c and 13 + 14i along c."]}, "run_times": {"this_property": ["r²SCAN single point with independent-particle optics (8 atoms, 300 k-points, 61 empty bands): 44 min on 4 vCPUs (AMD EPYC)."]}}